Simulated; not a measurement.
{"formula": "Ta6MnFe5", "space_group": "Immm", "property": "relaxed structure and formation energy", "method": {"name": "r²SCAN", "program": "our DFT code", "known_error": "On magnetic metals in our tests, it missed measured formation enthalpies by 0.08 eV per atom and volumes by 2% on average. Its competing phases and elements may have used any of our builds. Put on one zero, their energies agreed within 0.13 meV per atom in nine of ten, but about one magnetic run in fifty ended in another state."}, "notes": ["A learned potential took the relaxation's first steps, and DFT finished it. No distortion of lower symmetry was looked for, except any that an order of spins or orbitals brings, so the crystal may be unstable against one.", "The values with spin–orbit coupling rest on a further run, with no atom moved and the spins started along c. All the others leave it out. In our tests on six compounds, our DFT code and VASP differed by 0.01 eV per atom on average in the coupling's effect on the formation energy.", "The hull is built from a list of measured and predicted phases of these elements, in the same method. Most of those were relaxed by a learned potential and then loosely by DFT, which in a few left the potential's cell as it was.", "In our tests the cohesive energies of 22 transition metals missed by 0.4 eV per atom on average, and a compound carries its elements' errors in proportion.", "The states at the Fermi level are averaged over about 0.1 eV.", "A label such as Ta1 counts that element's sites, in the structure's order.", "The formation energy is relative to bcc Ta, antiferromagnetic δ-Mn (lower in r²SCAN than its usual form) and ferromagnetic bcc Fe.", "Our list of phases has no other structure of this formula, so none was compared.", "r²SCAN puts the magnetic metals Cr, Fe and Co too low in energy beside many of their compounds, so one that has been made can seem unstable, most of all where that element is among its competing phases. In our tests, the formation energies of CoSb, Co₂P, Zr₂Co, HfCo₂, FeGe, FeSi and Cr₃Si lay about 0.1 to 0.2 eV per atom above measured ones, but those of Pt's alloys with Cr or Fe (CrPt₃, FePt, FePt₃ and Fe₃Pt) lay about as far below.", "r²SCAN can give a metal moments that are too large, or that the real one lacks, and can choose the wrong order."], "structure": {"cell": {"a": 4.328, "b": 6.099, "c": 13}, "sites": [["Ta", "4g", 0, 0.2492, 0], ["Ta", "8l", 0, 0.2505, 0.3336], ["Mn", "2b", 0, 0.5, 0.5], ["Fe", "2c", 0.5, 0.5, 0], ["Fe", "4i", 0, 0, 0.1659], ["Fe", "4j", 0.5, 0, 0.3331]], "relaxed_in": "r²SCAN", "before_relaxation": {"source": "a calculated one from the Alexandria database", "space_group": "Immm", "cell": {"a": 4.335, "b": 6.117, "c": 13.019}, "sites": [["Ta", "4g", 0, 0.2496, 0], ["Ta", "8l", 0, 0.2503, 0.3336], ["Mn", "2b", 0, 0.5, 0.5], ["Fe", "2c", 0.5, 0.5, 0], ["Fe", "4i", 0, 0, 0.1663], ["Fe", "4j", 0.5, 0, 0.3329]]}}, "values": {"formation_energy_eV_per_atom": -0.05, "energy_above_hull_meV_per_atom": 48, "cohesive_energy_eV_per_atom": 6.24, "band_gap_eV": 0.0, "states_at_fermi_level_per_eV_per_atom": 0.67, "unenhanced_sommerfeld_coefficient_mJ_per_K2_per_mol_of_atoms": 1.58, "density_g_per_cm3": 13.74, "volume_Å3_per_atom": 14.3, "magnetic_order": "ferromagnetic", "kind_of_order_is_decided_in_this_method": true, "net_moment_μB_per_formula_unit": 4.86, "formation_energy_with_spin_orbit_eV_per_atom": -0.063, "band_gap_with_spin_orbit_eV": 0.0, "states_at_fermi_level_with_spin_orbit_per_eV_per_atom": 0.64, "dimensions_of_bonding": 3, "is_polar": false, "nearest_neighbours_Å": {"Ta–Fe": 2.64, "Ta–Mn": 2.64}, "neighbours": {"Ta1": "6 Fe (2 at 2.64 and 4 at 2.65 Å), 2 Mn at 2.64 Å and 6 Ta (1 at 3.04 and 5 at 3.06 Å)", "Ta2": "1 Mn at 2.64 Å, 7 Fe (6 at 2.65 and 1 at 2.66 Å) and 6 Ta (1 at 3.04, 3 at 3.06 and 2 at 3.07 Å)", "Mn": "8 Ta at 2.64 Å and 6 Fe (2 at 3.05 and 4 at 3.06 Å)", "Fe1": "8 Ta at 2.65 Å, 2 Mn at 3.05 Å and 4 Fe at 3.06 Å", "Fe2": "8 Ta (2 at 2.64, 4 at 2.65 and 2 at 2.66 Å), 4 Fe (2 at 3.05 and 2 at 3.07 Å) and 2 Mn at 3.06 Å", "Fe3": "8 Ta at 2.65 Å and 6 Fe (2 at 3.05, 2 at 3.06 and 2 at 3.07 Å)"}, "lowest_mixture_of_other_formulas": [{"formula": "Ta7Fe6", "space_group": "R-3m", "share_of_atoms": 0.417, "formation_energy_eV_per_atom": -0.089, "structure_is_from": "the Materials Project"}, {"formula": "Ta6Fe7", "space_group": "R-3m", "share_of_atoms": 0.417, "formation_energy_eV_per_atom": -0.094, "structure_is_from": "the Materials Project"}, {"formula": "TaMn", "space_group": "Pm-3m", "share_of_atoms": 0.167, "formation_energy_eV_per_atom": -0.131, "structure_is_by_analogy": true}], "energy_above_that_mixture_meV_per_atom": 48}, "run_times": {"relaxation_and_ground_state": ["The learned potential PET-OMat, first guess at the structure, which DFT may not use (12 atoms): 10 s on 4 vCPUs (AMD EPYC).", "Our DFT code, r²SCAN single point, 11 runs (12 atoms): from 10 s (243 k-points, light settings) to 29 s (243 k-points, spin-polarised, light settings) on 4 vCPUs (AMD EPYC), summing to 4.1 min.", "Our DFT code, r²SCAN single point, 36 runs (spin-polarised): from 10 s (12 atoms, 320 k-points, light settings) to 87 s (24 atoms, 216 k-points, light settings) on 16 vCPUs, summing to 21 min.", "Our DFT code, r²SCAN relaxation, 9 runs (spin-polarised): from 17 s (12 atoms, 192 k-points, 7 steps) to 2.4 min (24 atoms, 120 k-points, 6 steps) on 16 vCPUs, summing to 7.8 min.", "Our DFT code, r²SCAN single point (12 atoms, 240 k-points, spin-polarised, light settings): 22 s on 16 vCPUs (AMD EPYC).", "Our DFT code, r²SCAN single point with band energies (12 atoms, 576 k-points, bands at 220 k-points, spin-polarised): 29 s on 16 vCPUs (AMD EPYC).", "Our DFT code, r²SCAN single point with density of states (12 atoms, 135 k-points, 1,080-point k-mesh for the density of states, spin-polarised): 20 s on 16 vCPUs (AMD EPYC).", "Our DFT code, r²SCAN+SOC single point with density of states (12 atoms, 135 k-points, 1,080-point k-mesh for the density of states): 90 s on 16 vCPUs (AMD EPYC).", "Together these used 8.6 vCPU-hours."]}}